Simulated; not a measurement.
{"formula": "VIrAl2", "space_group": "Fm-3m", "property": "magnetic ground state among collinear orders", "method": {"name": "r²SCAN", "program": "dft", "known_error": "On metals of V to Ni other than oxides and halides in our tests, it told rightly whether a magnet has a net moment or is an antiferromagnet in 82 of 96, made strong magnets' net moments 14% too large on average, and gave moments to 13 of 22 that have no magnetic order. Its competing phases and elements may have used any of our builds. Put on one zero, their energies agreed within 0.13 meV per atom in nine of ten, but about one magnetic run in fifty ended in another state."}, "notes": ["The moments are spins alone, and a site's is that within a sphere whose radius is about 0.4 of its atom's shortest bond.", "The values with spin–orbit coupling rest on a further run, with no atom moved and the spins started along c. All the others leave it out.", "The polarisation is averaged over about 0.1 eV.", "Moments that are too large can reverse the polarisation's sign, as they do in iron.", "In our tests r²SCAN made most magnetic metals' net moments too large, a few by over half. A weak moment can be several times too large, and even a large one may not be real."], "caution": "Some of these results are doubtful; see the notes after them.", "values": {"magnetic_order": "ferromagnetic", "kind_of_order_is_decided_in_this_method": true, "net_moment_μB_per_formula_unit": 2.82, "magnetisation_T": 0.59, "site_moments_μB": {"V": 2.26, "Ir": 0.13}, "spin_polarisation_at_fermi_level_percent": 38, "with_spin_orbit": {"sizes_of_spin_moments_μB": {"V": 2.26}, "net_spin_moment_μB_per_formula_unit": 2.82}, "without_it_on_the_same_k_points": {"sizes_of_spin_moments_μB": {"V": 2.26}, "net_spin_moment_μB_per_formula_unit": 2.83}, "list_of_orders": [{"order": "parallel spins", "energy_meV_per_magnetic_atom": 0}, {"order": "spins opposed in 1/4 of the V–V pairs at 4.29 Å and half at 6.07 Å", "energy_meV_per_magnetic_atom": 44}, {"order": "spins opposed in half of the V–V pairs at 4.29 Å and all at 6.07 Å", "energy_meV_per_magnetic_atom": 89}, {"order": "spins opposed in 2/3 of the V–V pairs at 4.29 Å and none at 6.07 Å", "energy_meV_per_magnetic_atom": 129}]}, "structure": {"cell": {"a": 6.069}, "sites": [["V", "4a", 0, 0, 0], ["Ir", "4b", 0.5, 0.5, 0.5], ["Al", "8c", 0.25, 0.25, 0.25]], "relaxed_in": "r²SCAN", "starting_structure": "a calculated one from the Alexandria database"}, "ground_state": {"method": "r²SCAN", "program": "dft", "energy_above_hull_meV_per_atom": 0}, "notes_on_the_results": {"notes": ["By their coarse meshes of k-points, the list's energies can be several meV off.", "This is the lowest state found from six collinear starts. The list's distances and energies, per V, are from rougher runs with fewer k-points, on the structure relaxed from parallel spins. With the two compared states relaxed and with the full k-points, the best other state of short period (spins opposed in half of the pairs at 4.29 Å and all at 6.07 Å) lies 94 meV per V higher. An order that turns over less often, as with two layers up and two down, or unevenly, as with one spin in four, lies closer to parallel spins, at +49 meV per V with the full k-points, but isn't counted as the best other state. The list leaves out further states, from +142 up."]}}